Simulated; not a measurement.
{"formula": "MoCo2Zn", "space_group": "P4/mmm", "property": "plasma frequency and Fermi velocity", "method": {"name": "r²SCAN", "program": "The DFT code and BoltzTraP2 26.3.1", "known_error": "In our tests on 28 metals, its plasma frequencies missed the measured ones by 13% in the median and were mostly too high, most of all in the magnets Fe and FeSn, at 1.7 and 2.6 times the measured."}, "notes": ["BoltzTraP2 interpolated the bands from 210 irreducible k-points. The sums over the Fermi surface are at 300 K, without spin–orbit coupling. The plasma frequency is Drude's, unscreened. All electrons are taken to have one mean free path λ, which isn't calculated. Correlations that make electrons heavier are left out.", "These are the figures of the magnetic order that is given, and can change much with that order.", "The remaining notes are on the crystal's structure and ground state.", "r²SCAN puts the magnetic metals Cr, Fe and Co too low in energy beside many of their compounds, so one that has been made can seem unstable, most of all where that element is among its competing phases.", "r²SCAN can give a metal moments that are too large, or that the real one lacks, and can choose the wrong order."], "values": {"plasma_frequency_eV": 4.99, "rms_fermi_velocity_1e5_m_per_s": 5.1, "resistivity_times_mean_free_path_1e-16_ohm_m2": 10.4, "lowest_plasma_frequency_eV": 3.69, "highest_plasma_frequency_eV": 5.53, "resistivity_times_mean_free_path_along_best_axis_1e-16_ohm_m2": 8.35, "resistivity_times_mean_free_path_along_worst_axis_1e-16_ohm_m2": 20.5}, "structure": {"cell": {"a": 2.769, "c": 6.578}, "sites": [["Mo", "1a", 0, 0, 0], ["Co", "2h", 0.5, 0.5, 0.2561], ["Zn", "1b", 0, 0, 0.5]], "relaxed_in": "r²SCAN", "starting_structure": "a calculated one from the Alexandria database"}, "ground_state": {"method": "r²SCAN", "program": "dft", "energy_above_hull_meV_per_atom": 72, "magnetic_order": "antiferromagnetic"}, "notes_on_the_results": {"notes": ["The plasma frequency is 5.53 eV in the ab plane and 3.69 along c, with a root mean square of 4.99. On their own k-mesh, these sums have 0.46 states per eV and atom at the Fermi level.", "The resistivity times λ is 8.35 × 10⁻¹⁶ Ω m² in the ab plane and 20.5 along c, with a harmonic mean of 10.4."]}, "run_times": {"this_property": ["r²SCAN single point with band energies, 3 runs (8 atoms, 2,352 k-points, spin-polarised): from 24 s (bands at 87 k-points) to 30 s (bands at 320 k-points) on 16 vCPUs (AMD EPYC), summing to 79 s.", "BoltzTraP2, band interpolation and Boltzmann transport, 2 runs (8 atoms, 14 bands): 9 s (87 irreducible k-points) and 12 s (210 irreducible k-points) on 4 vCPUs (AMD EPYC).", "Together these used 22 vCPU-minutes."]}}